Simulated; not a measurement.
{"formula": "CaAgScSe3", "space_group": "P2_1/m", "property": "dielectric response", "method": {"name": "r²SCAN perturbation theory, at 0 K", "program": "dft", "known_error": "In our tests against measurements, in r²SCAN, electronic permittivities over 5, in transition metals' compounds, were typically 16% too high (12 crystals), and static ones under 20 in those compounds were 13% off (10, mostly measured at room temperature)."}, "notes": ["In our tests on crystals that have gaps under 1.5 eV and no Pb or Bi, the electronic permittivity was up to 40% off.", "The indices and the reflectance, at normal incidence, hold well below the gap and above the vibrations, and the polarisability is by Clausius and Mossotti's relation. A single permittivity is a mean over directions, and the single index and the reflectance follow from the mean electronic permittivity. The principal indices are listed lowest first, and the birefringence is their spread.", "Tensors have x along a and y in the plane of a and b, and a Born tensor is that of the atom at its site's listed position, with a row for each direction of the field. An element's sites are numbered in the structure's order.", "The listed frequencies are harmonic, at Γ and transverse, with each degenerate set given once. Stability away from Γ wasn't calculated.", "The remaining notes are on the crystal's structure and ground state.", "r²SCAN puts Cu's and Ag's filled d levels too high, so such a compound's gap is typically 0.6 to 1.1 eV too narrow, and can close."], "caution": "Some of these results are doubtful; see the notes after them.", "values": {"static_permittivity": 19.8, "electronic_permittivity": 7.89, "ionic_permittivity": 11.9, "refractive_index": 2.81, "principal_refractive_indices": [2.694, 2.851, 2.879], "birefringence": 0.185, "reflectance_below_the_gap": 0.226, "electronic_polarisability_Å3_per_formula_unit": 23.0, "static_permittivity_tensor": [[18.1, 0, 3.8], [0, 20.7, 0], [3.8, 0, 20.7]], "electronic_permittivity_tensor": [[7.61, 0, 0.42], [0, 8.29, 0], [0.42, 0, 7.78]], "born_charges_e": [{"site": "Ag", "mean": 0.68, "tensor": [[0.88, 0, 0.01], [0, 0.76, 0], [0.17, 0, 0.4]]}, {"site": "Ca", "mean": 2.96, "tensor": [[3.23, 0, -0.36], [0, 2.72, 0], [-0.27, 0, 2.92]]}, {"site": "Sc", "mean": 3.65, "tensor": [[2.5, 0, 0.83], [0, 4.61, 0], [0.57, 0, 3.84]]}, {"site": "Se1", "mean": -2.36, "tensor": [[-2.38, 0, -0.14], [0, -2.98, 0], [-0.31, 0, -1.71]]}, {"site": "Se2", "mean": -2.57, "tensor": [[-2.35, 0, -0.12], [0, -3.03, 0], [-0.07, 0, -2.35]]}, {"site": "Se3", "mean": -2.35, "tensor": [[-1.88, 0, -0.21], [0, -2.07, 0], [-0.09, 0, -3.1]]}], "infrared_active_frequencies_cm-1": [47, 58, 75, 112, 119, 127, 132, 143, 153, 158, 170, 174, 182, 209, 260], "permittivity_that_each_adds": [0.12, 0.13, 0.33, 1.68, 0.44, 2.08, 0.07, 0.12, 1.23, 0.5, 0.79, 3.36, 0.36, 0.58, 0.12], "other_optical_frequencies_cm-1": [53, 60, 76, 93, 103, 113, 119, 130, 135, 144, 147, 160, 164, 174, 182, 189, 214, 257], "highest_polar_longitudinal_frequency_cm-1": 272}, "structure": {"cell": {"a": 7.721, "b": 3.967, "c": 9.338, "beta": 105.1}, "sites": [["Ag", "2e", 0.0975, 0.25, 0.0887], ["Ca", "2e", 0.2277, 0.25, 0.7718], ["Sc", "2e", 0.6819, 0.25, 0.6636], ["Se", "2e", 0.0803, 0.25, 0.3604], ["Se", "2e", 0.5696, 0.25, 0.3603], ["Se", "2e", 0.7033, 0.25, 0.9683]], "relaxed_in": "r²SCAN", "starting_structure": "a calculated one from the Open Quantum Materials Database"}, "ground_state": {"method": "r²SCAN", "program": "dft", "energy_above_hull_meV_per_atom": 50, "magnetic_order": "none"}, "notes_on_the_results": {"notes": ["The k-mesh may be coarse for the vibrations. It wasn't refined further, since a small error in their forces would change the static permittivity by under 4%.", "The least direct gap is only 0.91 eV in r²SCAN, whose gaps are usually too narrow, so the electronic permittivity and the figures that grow with it may be too large. In our tests r²SCAN's ε∞ was 7% above measurement in GaAs, but 29% in Cu₂O, whose band edge has d states.", "Of the 11.9 that the ions add to the mean permittivity, 3.36 comes from the vibration at 174 cm⁻¹ (kinetic energy 58% Sc, 31% Se and 11% Ca), 2.08 from that at 127 cm⁻¹ (67% Se and 16% Sc) and 1.68 from that at 112 cm⁻¹ (64% Ca and 31% Se). The lowest vibration that adds 0.1 or more is at 47 cm⁻¹ (43% Ag, 39% Se and 13% Ca), and adds 0.12. The polar vibrations' mean frequency, weighted by what each adds and taken over inverse squares, is 131 cm⁻¹.", "The lowest optical vibration's kinetic energy is 43% Ag, 39% Se and 13% Ca, and the highest one's 75% Sc, 12% Se and 11% Ca.", "The structure's symmetry forbids piezoelectricity."]}, "run_times": {"this_property": ["r²SCAN DFPT Γ-point phonons, permittivity and Born charges with their ground state (12 atoms, 80 k-points, further k-points of its own for the field's response): 70 s on 16 vCPUs (AMD EPYC)."]}}